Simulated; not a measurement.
{"formula": "Sr2Pt5Si3", "space_group": "Ibam", "property": "plasma frequency and Fermi velocity", "method": {"name": "r²SCAN", "program": "The DFT code and BoltzTraP2 26.3.1", "known_error": "In our tests on 28 metals, its plasma frequencies missed the measured ones by 13% in the median and were mostly too high, most of all in the magnets Fe and FeSn, at 1.7 and 2.6 times the measured."}, "notes": ["BoltzTraP2 interpolated the bands from 698 irreducible k-points. The sums over the Fermi surface are at 300 K, without spin–orbit coupling. The plasma frequency is Drude's, unscreened. All electrons are taken to have one mean free path λ, which isn't calculated. Correlations that make electrons heavier are left out."], "structure": {"cell": {"a": 9.426, "b": 12.53, "c": 6.394}, "sites": [["Sr", "8j", 0.2435, 0.3664, 0], ["Pt", "4a", 0, 0, 0.25], ["Pt", "8g", 0, 0.2238, 0.25], ["Pt", "8j", 0.1205, 0.6111, 0], ["Si", "4b", 0.5, 0, 0.25], ["Si", "8j", 0.1256, 0.1173, 0]], "relaxed_in": "r²SCAN", "starting_structure": "a calculated one from the Alexandria database"}, "values": {"plasma_frequency_eV": 3.23, "rms_fermi_velocity_1e5_m_per_s": 4.64, "resistivity_times_mean_free_path_1e-16_ohm_m2": 23.5, "lowest_plasma_frequency_eV": 2.06, "highest_plasma_frequency_eV": 4.38, "resistivity_times_mean_free_path_along_best_axis_1e-16_ohm_m2": 13.7, "resistivity_times_mean_free_path_along_worst_axis_1e-16_ohm_m2": 45.5}, "ground_state": {"method": "r²SCAN", "program": "dft", "energy_above_hull_meV_per_atom": 19, "magnetic_order": "none"}, "notes_on_the_results": {"notes": ["The plasma frequency is 4.38 eV along c, 2.80 along a and 2.06 along b, with a root mean square of 3.23. On their own k-mesh, these sums have 0.35 states per eV and atom at the Fermi level.", "The resistivity times λ is 13.7 × 10⁻¹⁶ Ω m² along c, 30.7 along a and 45.5 along b, with a harmonic mean of 23.5."]}, "run_times": {"this_property": ["r²SCAN single point with band energies, 7 runs (20 atoms, 144 k-points): from 9 s (bands at 38 k-points) to 1.9 min (bands at 320 k-points) on 16 vCPUs, summing to 6.2 min.", "BoltzTraP2, band interpolation and Boltzmann transport, 4 runs (20 atoms, 9 bands): from 2 s (38 irreducible k-points) to 5 s (698 irreducible k-points) on 4 vCPUs (AMD EPYC), summing to 13 s.", "Together these used 1.7 vCPU-hours."]}}